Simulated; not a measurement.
{"formula": "CsKGa2H8", "space_group": "R-3", "property": "refractive index and optical absorption", "method": {"name": "r²SCAN by independent particles, moved to HSE06's gap, without excitons, local fields, phonons or spin–orbit coupling", "program": "dft", "known_error": "In our tests on 54 crystals with direct gaps over 1.2 eV, it missed the refractive index measured below the gap by 3% on average, while Abbe numbers were about a quarter too high, and absorption near the edge was often only half the measured."}, "notes": ["Coordinates of k are in the reciprocal axes of the conventional cell.", "The remaining notes are on the crystal's structure and ground state.", "The gap in r²SCAN is typically 20 to 30% too narrow, by our tests."], "values": {"refractive_index_at_long_wavelengths": 1.59, "electronic_permittivity": 2.54, "refractive_index_at_589_nm": 1.62, "birefringence_at_long_wavelengths": 0.005, "birefringence_at_589_nm": 0.005, "abbe_number": 32, "onset_of_direct_absorption_at_1_per_μm_eV": 6.21, "onset_above_band_gap_eV": 0.22, "onset_of_direct_absorption_at_10_per_μm_eV": 6.38, "direct_absorption_at_589_nm_per_μm": 0, "efficiency_of_an_ideal_solar_cell_0.5_μm_thick_by_direct_absorption_percent": 0.0}, "structure": {"cell": {"a": 5.467, "c": 25.58}, "sites": [["Cs", "3a", 0, 0, 0], ["K", "3b", 0, 0, 0.5], ["Ga", "6c", 0, 0, 0.2475], ["H", "6c", 0, 0, 0.3097], ["H", "18f", 0.0333, 0.428, 0.4389]], "relaxed_in": "r²SCAN", "starting_structure": "a calculated one from the Alexandria database"}, "ground_state": {"method": "r²SCAN", "program": "dft", "energy_above_hull_meV_per_atom": 14, "magnetic_order": "none"}, "notes_on_the_results": {"notes": ["Every transition is moved up by 0.70 eV, which makes the least direct gap 6.21 eV, as in HSE06. The band gap in HSE06 is 5.98 eV, and without phonons nothing is absorbed between the two.", "The transition across r²SCAN's least direct gap, at the zone-boundary point k = (0, 0.5, 1), is allowed: its Kane energy 2|p|²/m is 1.45 eV, as a mean over polarisations (0.51 across c and 3.3 along c). Another strong transition lies only 0.15 eV higher, and isn't counted.", "The polarisations' onsets lie close together: their spread, from where one reaches 1 per μm to where all do, is 0.02 eV.", "Up to 13 eV, the mean ε₂, smoothed by 0.1 eV, has peaks of 5.3 at 7.4 eV and 4.0 at 8.2 eV.", "The onsets share the error of HSE06's gap. In our tests on crystals other than halides to which it gave 4 to 6 eV, HSE06 missed 14 measured band gaps by 0.4 eV on average, nearly always too narrow, and 28 edges of absorption by as much, either way."]}, "run_times": {"this_property": ["HSE06 single point (12 atoms, 32 k-points): 4 s on 16 vCPUs (AMD EPYC).", "r²SCAN single point with independent-particle optics (12 atoms, 81 k-points, 74 bands, k·p interpolation between the k-points): 34 s on 4 vCPUs (Intel Xeon).", "r²SCAN single point with independent-particle optics (12 atoms, 81 k-points, 1 k-point for the optics, 30 empty bands): 13 s on 4 vCPUs (Intel Xeon).", "Together these used 4.2 vCPU-minutes."]}}